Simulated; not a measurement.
{"fragment": "COOH", "formula": "CHO2", "covered_by": "CH2CHCHCH2*, 2 in the cell, or 2.0 a nm²", "face": "Ru(0001)", "about": "Part of a network of reactions for the thermal atomic layer deposition of Ru on itself. The slab was cut from the crystal at rev-vdW-DF2's lattice (a = 2.711, c = 4.276 Å), and is 6.4 Å thick, with its lowest 50% of atoms held. In rev-vdW-DF2's tests of this slab with Cl, CO and an adatom, a finer k-mesh than the energies' moved an energy of adsorption by up to 0.01 eV (0.5%), a wider cell (where the site was the same) by 0.01 eV (0.6%), and more held layers by 0.07 eV (3.3%), where the percentages are of those energies' mean size.", "method": "Plane-wave PAW DFT in our DFT code. rev-vdW-DF2 made the structures and vibrations, from starts that learned potentials proposed, and r²SCAN+rVV10, optB88-vdW and RPBE are single points on those structures. optB88-vdW is close kin to rev-vdW-DF2, so their agreement shows little. RPBE has no dispersion, so it binds large fragments too weakly, to the slab and to each other. A star marks what is adsorbed. Energies are electronic, with no zero-point energy unless they say so. PET-MAD ran with D3 dispersion. The slab is Ru64, with its lowest 32 atoms held, in a cell of 1.02 nm² by 22.5 Å, with a dipole correction. Its k-mesh is 2×2 shifted for structures and 3×3 shifted for energies, which are extrapolated from a Gaussian smearing of 0.2 eV. Each energy had a search for lower electronic states. rev-vdW-DF2's also tested for a magnet, and the other methods have spin only where it found one. In a bond or a structure the slab's atoms are marked (s) and the layer's (l), and z is from the slab's highest atom under the layer alone. Atoms count as bonded within 1.22 times the sum of their covalent radii plus 0.1 Å, and hollows of different stacking aren't told apart. Wavenumbers are with the slab held still, so by the reduced mass the stretch of a bond to one of its atoms is too low, by up to about half where that atom is much the lighter. The layer is held still too, so the stretch of a heavy atom's bond to one of its light atoms can be several times too low. The layer's copies are spectators, and whatever the equation names is added to them. Every structure has that same count, which stay whole on the slab but are arranged anew, and its energy is taken against the layer alone, as its own search arranged it, which needn't be the lowest way. What is added can squeeze the spectators into the rest of a small cell, which can cost more than on a wide face at this coverage. Only a metal atom that is added, bare or in a complex, may bond to spectators, and not if one of its ligands is their like. Any other bond to one counts as another species, and so as another step. Whether such a layer would form, or last at a process's temperature, isn't tested here.", "the_layer_alone_in_rev-vdW-DF2": {"copies_by_their_bonds": {"C to 1 Ru (×2); C to 2 Ru; C to 3 Ru": 2}}, "known_errors": ["Against 9 binding energies of H, O and small molecules on Ru, Rh and Ir, derived from measurements, the mean absolute error was 0.33 eV (29% of the mean size) in rev-vdW-DF2, 0.49 (43%) in r²SCAN+rVV10, 0.33 (29%) in optB88-vdW and 0.29 (25%) in RPBE. In rev-vdW-DF2, all of them were too strong. RPBE's error is mostly that of NH₃ and two alkanes, which it binds too weakly or not at all. In rev-vdW-DF2, 7 differences between them of over 0.2 eV (0.61 on average) were 25% off, and 100% had the right sign. So rev-vdW-DF2 missed our pass mark (0.2 eV and 25%, with differences under 50% off and 85% right in sign). Trends between faces are barely tested. No measured case had a halogen, a precursor or a large ligand, or was on Mo or a compound.", "That check is of clean faces. Among spectators only two values were checked, water's binding among O on Ru and CO's barrier to burning among O on Rh (with 0.44 of a layer, against the measured 0.5), and the mean absolute error was 0.18 eV (20% of the mean size) in rev-vdW-DF2, 0.33 (37%) in r²SCAN+rVV10, 0.18 (21%) in optB88-vdW and 0.27 (30%) in RPBE. These are too few for a pass.", "A lower arrangement may exist. A fragment that is no step's reactant has seldom had such a start.", "Of 161 random states and tops on covered faces, a search twice as long from another seed found one lower by over 0.1 eV for 29 (18%), by 1.12 eV at most, and only a higher one for 25. It found one for 1 of the 2 that had none.", "In 14 random cases with no spin in the narrower cells, VASP's r²SCAN+rVV10 gave the saddles' heights over their two ends within 0.008 eV of this program's on average (1.0% of their mean size), and 0.04 eV at worst."], "search": "The learned potential PET-MAD relaxed 72 starts, and then 32 changes to the lowest. Some were set aside, as it bonded to a spectator (3 starts); it broke up (1 start). Another learned potential relaxed the lowest again. DFT relaxed 3 of the proposed structures.", "reaction": "2 H2O(g) + CH4(g) → COOH* + 3.5 H2(g)", "its_energy_eV": {"covered": {"rev-vdW-DF2": 0.84, "r²SCAN+rVV10": 0.95, "optB88-vdW": 0.69, "RPBE": 1.76, "range": "1.07 eV, 101% of their mean size (0.26 eV without RPBE)", "signs": "agree"}, "clean": {"rev-vdW-DF2": 1.01, "r²SCAN+rVV10": 1.11, "optB88-vdW": 0.96, "RPBE": 1.88}}, "rise_from_the_clean_face_eV": {"rev-vdW-DF2": -0.18, "r²SCAN+rVV10": -0.16, "optB88-vdW": -0.27, "RPBE": -0.12, "range": "0.15 eV, 82% of their mean size (0.11 eV without RPBE)", "signs": "agree"}, "in_rev-vdW-DF2": {"bonded": "O to 1 Ru; C to 1 Ru", "bonded_on_the_clean_face": "O to 1 Ru; C to 1 Ru", "bonds_to_the_slab_Å": {"O1–Ru(s)": [2.18], "C2–Ru(s)": [2.02]}, "own_bonds_Å": {"O1–C2": 1.27, "C2–O3": 1.35, "O3–H4": 0.98}, "bader_charge_e": -0.5, "bader_charges_e": {"O1": -1.12, "C2": 1.15, "O3": -1.08, "H4": 0.56}, "work_function_eV": {"the_layer_alone": 3.98, "with_it": 4.21}, "wavenumbers_cm-1": "54 149 151 255 344 483 597 689 1088 1206 1405 3509", "to_the_nearest_spectators_Å": ["O1–H(l) 2.32", "O1–H(l) 2.69"], "structure_Å": "O1 0.00 0.00 2.05; C2 0.67 -1.07 1.87; O3 1.09 -1.65 3.01; H4 1.62 -2.43 2.73; Ru(s) -0.26 0.54 -0.05; Ru(s) 1.09 -1.78 0.03; H(l) -2.24 0.31 2.56; H(l) 2.37 1.26 2.22"}, "run_times": ["a search for a fragment's layers with the learned potential PET-MAD (124 atoms): 1,649 s on 16 vCPUs (AMD EPYC).", "anneals by molecular dynamics, and relaxations with a learned potential, and not DFT (84 atoms): 85 s on one shared H100.", "relaxations with a learned potential, and not DFT, 2 runs (84 to 88 atoms): 1 s each on one shared H100.", "rev-vdW-DF2 relaxation of a slab in our DFT code, 7 runs (84 to 88 atoms): 66 to 421 s each on 16 vCPUs (AMD EPYC, Intel Xeon).", "rev-vdW-DF2 single point on a slab in our DFT code, with a search for lower electronic states, 4 runs (84 to 88 atoms): 41 to 842 s each on 16 vCPUs (AMD EPYC, Intel Xeon).", "a search for a fragment's poses with the learned potential PET-MAD (68 atoms): 152 s on 16 vCPUs (AMD EPYC).", "a search for a fragment's poses among spectators with the learned potential PET-MAD (88 atoms): 475 s on 16 vCPUs (Intel Xeon).", "r²SCAN+rVV10 single point on a slab in our DFT code, with a search for lower electronic states, 2 runs (84 to 88 atoms): 144 to 284 s each on 16 vCPUs (AMD EPYC, Intel Xeon).", "optB88-vdW single point on a slab in our DFT code, with a search for lower electronic states, 2 runs (84 to 88 atoms): 65 to 76 s each on 16 vCPUs (AMD EPYC).", "RPBE single point on a slab in our DFT code, with a search for lower electronic states, 2 runs (84 to 88 atoms): 71 to 133 s each on 16 vCPUs (Intel Xeon).", "rev-vdW-DF2 force constants of an adsorbate by finite differences in our DFT code (88 atoms): 291 s on 16 vCPUs (AMD EPYC)."]}